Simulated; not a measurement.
{"step": "Rh(EtCp)(chd)* + O* → Rh(cyclo[C(CHCH3)CHCHCHCH])(chd)* + OH*", "abbreviations": {"EtCp": "ethylcyclopentadienyl, C7H9", "chd": "1,3-cyclohexadiene, C6H8"}, "face": "Rh(211)", "about": "Part of a network of reactions for the thermal atomic layer deposition of Rh on itself. The slab was cut from the crystal at rev-vdW-DF2's lattice (a = 3.811 Å), and is 8.4 Å thick, with its lowest 50% of atoms held. It has (111) terraces three atoms wide, between (100) steps. In rev-vdW-DF2's tests of this slab with Cl, CO and an adatom, a finer k-mesh than the energies' moved an energy of adsorption by up to 0.02 eV (1.3%), a wider cell (where the site was the same) by 0.006 eV (0.4%), and more held layers by 0.03 eV (1.7%), where the percentages are of those energies' mean size. The clean slab has no moment in rev-vdW-DF2, but r²SCAN+rVV10 has a magnetic state that is 2 meV an atom lower, which isn't used.", "method": "Plane-wave PAW DFT in our DFT code. rev-vdW-DF2 made the structures and vibrations, from starts that learned potentials proposed, and r²SCAN+rVV10, optB88-vdW and RPBE are single points on those structures. optB88-vdW is close kin to rev-vdW-DF2, so their agreement shows little, and RPBE has no dispersion, so it binds large fragments too weakly. A star marks what is adsorbed. Each fragment is alone in its cell on a clean face, where a film that grows is crowded and rough. Energies are electronic, with no zero-point energy unless they say so. The slab is Rh120, with its lowest 60 atoms held, in a cell of 1.78 nm² by 27.5 Å, with a dipole correction. Its k-mesh is 2×2 shifted for structures and 2×2 shifted for energies, which are extrapolated from a Gaussian smearing of 0.2 eV. Each energy had a search for lower electronic states. rev-vdW-DF2's also tested for a magnet, and the other methods have spin only where it found one. Wavenumbers are with the slab held still, so by the reduced mass the stretch of a bond to one of its atoms is too low, by up to about half where that atom is much the lighter. Reactants and products are each at their lowest found, and apart, from runs that aren't among those timed here. For a metal complex that any cycle doses, a whole silane, H2, O2, O3 and N2O, that is only among the forms in which it lands from the gas. Atoms count as bonded within 1.22 times the sum of their covalent radii plus 0.1 Å, and hollows of different stacking aren't told apart.", "search": "The learned potential PET-MAD began 54 scans and 120 guesses with the bonds half made, and refined the lowest, which it also tried at 72 other places. Another learned potential climbed from 32 copies of the lowest tops. DFT tried 4 of the lowest paths, and a lower one may exist. Moves between sites and conformers are taken to be faster than the step. One calculator jumped between all these structures, which is the likely cause of any warning on its trajectory's energy. This is a second and harder search, whose top is given in place of the first one's.", "known_errors": ["Against 15 barriers of small molecules on Ru, Rh, Ir and NiAl, derived from measurements (three are those of functionals that match molecular beams, one of them RPBE), the mean absolute error was 0.41 eV (46% of the mean size) in rev-vdW-DF2, 0.50 (55%) in r²SCAN+rVV10, 0.35 (39%) in optB88-vdW and 0.16 (18%) in RPBE. On average rev-vdW-DF2 put the 7 from the gas 0.56 eV (77%) too low, the 5 splittings on the surface 0.29 eV (31%) too low and the 3 recombinations 0.28 eV (22%) too high. In rev-vdW-DF2, 29 differences between them of over 0.2 eV (0.87 on average) were 58% off, and 86% had the right sign. So rev-vdW-DF2 missed our pass mark (0.2 eV and 25%, with differences under 50% off and 85% right in sign). RPBE met it. Trends between faces are barely tested. No measured case had a halogen, a precursor or a large ligand, or was on Mo or a silicide.", "In all 26 whole reactions that were checked against tabulated enthalpies (of metal halides, carbonyls and RuO₄), all four methods put the way from the gaseous precursor to the film too far uphill, by a mean 1.6 to 1.9 eV a molecule (47% to 57% of the mean size). Their spread doesn't show this error, and how it's shared among the steps is unknown.", "A random 162 steps were searched again on PET-MAD alone, about three times as hard and from another seed. In rev-vdW-DF2 its top was over 0.1 eV lower (about 14% of a typical barrier) in 24, and that much higher in 11. Only 10 of the lower ones were converged saddles that lead to the products, and those were at most 0.5 eV lower.", "As a test of the program alone, VASP made r²SCAN+rVV10 single points on the same structures for 1099 steps of smaller fragments without spin. Its barriers differed from our DFT code's by a mean 0.004 eV (0.6% of their mean size), and by at most 0.03."], "outcome": "The top is a saddle that was converged on DFT's forces, with a negative curvature along its mode. DFT relaxations from its two sides gave the structures before and after it. Those could stop at 0.05 eV/Å, so either may be a shelf and no true minimum.", "top_above_the_reactants_eV": {"rev-vdW-DF2": 1.61, "r²SCAN+rVV10": 1.72, "optB88-vdW": 1.64, "RPBE": 1.79, "range": "0.18 eV, 11% of their mean size (0.11 eV without RPBE)"}, "reaction_energy_eV": {"rev-vdW-DF2": -1.47, "r²SCAN+rVV10": -1.62, "optB88-vdW": -1.48, "RPBE": -1.38, "range": "0.24 eV, 16% of their mean size (0.15 eV without RPBE)", "signs": "agree"}, "rates": {"about": "By transition-state theory, at kT/h over the highest in free energy of the top and the two sides, with no tunnelling, diffusion or count of equivalent paths. Where two fragments meet, a constant is per site, and is to be multiplied by both coverages. The adsorbate's atoms vibrate harmonically on a rigid slab, with imaginary modes and those under 50 cm⁻¹ raised to that, which understates the entropy of what is loosely bound.", "°C": [200, 300, 400], "forward": {"rev-vdW-DF2_zero_point_change_to_the_top_eV": -0.1, "rev-vdW-DF2_prefactor_over_the_top_at_300_°C_per_s": "3.2e+12", "log10_rate_constant_per_s": {"rev-vdW-DF2": [-3.7, -0.8, 1.2], "r²SCAN+rVV10": [-4.7, -1.7, 0.4], "optB88-vdW": [-3.9, -1.0, 1.0], "RPBE": [-5.5, -2.4, -0.1], "range": [1.8, 1.6, 1.3], "range_without_RPBE": [1.0, 0.9, 0.8]}}, "backward": {"rev-vdW-DF2_zero_point_change_to_the_top_eV": -0.15, "rev-vdW-DF2_prefactor_over_the_top_at_300_°C_per_s": "4.8e+12", "log10_rate_constant_per_s": {"rev-vdW-DF2": [-18.5, -13.1, -9.2], "r²SCAN+rVV10": [-21.3, -15.3, -11.1], "optB88-vdW": [-18.9, -13.4, -9.5], "RPBE": [-19.5, -13.9, -9.9], "range": [2.8, 2.2, 1.9], "range_without_RPBE": [2.8, 2.2, 1.9]}}}, "in_rev-vdW-DF2": {"apart": {"Rh(EtCp)(chd)*": "Rh to 5 Rh; C to 1 Rh (×4); C to 2 Rh", "O*": "O to 2 Rh", "Rh(cyclo[C(CHCH3)CHCHCHCH])(chd)*": "Rh to 5 Rh; C to 1 Rh (×7)", "OH*": "O to 2 Rh"}, "along_the_path": {"before": {"eV_against_the_top_on_the_structures_mesh": -0.84, "parting_C6–H8_Å": 1.1, "forming_H8–O32_Å": 2.28, "bonded": "Rh to 5 Rh; C to 1 Rh (×4); O to 2 Rh"}, "top": {"eV_against_the_top_on_the_structures_mesh": 0.0, "parting_C6–H8_Å": 1.37, "forming_H8–O32_Å": 1.2, "bonded": "Rh to 5 Rh; C to 1 Rh (×4); O to 2 Rh"}, "after": {"eV_against_the_top_on_the_structures_mesh": -1.13, "parting_C6–H8_Å": 2.68, "forming_H8–O32_Å": 0.98, "bonded": "Rh to 5 Rh; C to 1 Rh (×5); O to 2 Rh"}}, "at_the_top": {"bonds_to_the_slab_Å": {"Rh1–Rh(s)": [2.7, 2.75, 2.77, 2.77, 2.78], "C9–Rh(s)": [2.32], "C12–Rh(s)": [2.18], "C14–Rh(s)": [2.02], "C16–Rh(s)": [2.18], "O32–Rh(s)": [1.98, 2.0]}, "own_bonds_Å": {"C2–C6": 1.51, "C6–H8": 1.37, "C6–C9": 1.45, "Rh1–C10": 2.17, "C9–C10": 1.51, "C10–C12": 1.48, "C12–C14": 1.48, "C9–C16": 1.5, "C14–C16": 1.49, "Rh1–C18": 2.17, "Rh1–C20": 2.18, "C18–C20": 1.43, "Rh1–C22": 2.32, "C20–C22": 1.42, "C22–C24": 1.51, "C24–C27": 1.54, "Rh1–C30": 2.32, "C18–C30": 1.41, "C27–C30": 1.51, "H8–O32": 1.2}, "bader_charge_e": -0.59, "bader_charges_e": {"Rh1": 0.26, "C2": 0.01, "C6": -0.12, "C9": -0.07, "C10": -0.08, "C12": -0.09, "C14": -0.1, "C16": -0.09, "C18": -0.09, "C20": -0.1, "C22": -0.07, "C24": 0.05, "C27": 0.05, "C30": -0.07, "O32": -0.84}, "work_function_eV": {"clean": 5.14, "with_it": 4.21}, "d_band_centre_of_the_bonded_atoms_when_clean_eV": -1.74, "largest_move_of_a_slab_atom_Å": 0.23, "wavenumbers_cm-1": "1397i 62 70 75 103 110 117 124 138 157 176 198 202 206 217 228 250 285 289 323 361 398 402 452 494 524 527 542 546 568 616 642 720 748 769 777 789 792 804 828 836 848 879 888 906 925 934 952 962 970 982 988 1015 1025 1027 1056 1093 1112 1131 1150 1151 1184 1204 1210 1211 1245 1250 1266 1285 1299 1311 1344 1358 1376 1409 1419 1420 1423 1448 1454 2826 2843 2908 2913 2914 2919 2920 2950 2960 2973 2973 2987 3008 3013 3055 3102", "structure_Å": "Rh1 0.00 0.00 1.00; C2 1.50 5.16 2.89; H3 1.65 5.85 2.03; H4 0.56 5.46 3.39; H5 2.34 5.33 3.58; C6 1.46 3.72 2.44; H7 1.64 3.00 3.25; H8 2.74 3.59 1.96; C9 0.46 3.26 1.49; C10 -0.23 1.97 1.88; H11 0.11 1.67 2.87; C12 -1.68 2.22 1.82; H13 -2.31 1.76 2.59; C14 -1.89 3.66 1.53; H15 -2.47 4.27 2.25; C16 -0.60 4.20 1.02; H17 -0.43 5.27 1.24; C18 1.11 -1.61 1.95; H19 1.66 -2.33 1.32; C20 -0.29 -1.80 2.21; H21 -0.83 -2.68 1.81; C22 -0.92 -0.79 2.98; H23 -2.01 -0.81 3.03; C24 -0.20 -0.19 4.16; H25 -0.37 -0.85 5.02; H26 -0.68 0.77 4.44; C27 1.31 -0.01 3.89; H28 1.62 1.03 4.06; H29 1.89 -0.61 4.61; C30 1.70 -0.46 2.51; H31 2.72 -0.21 2.18; O32 3.84 3.67 1.50; Rh(s) -0.27 1.45 -1.34; Rh(s) 0.27 -1.20 -1.40; Rh(s) 2.13 0.58 -0.66; Rh(s) -2.42 1.06 0.13; Rh(s) -1.97 -1.64 0.00; Rh(s) 1.55 3.20 -0.56; Rh(s) -3.16 3.63 -0.04; Rh(s) -0.83 4.13 -1.14; Rh(s) 3.54 5.01 0.04; Rh(s) 4.02 2.33 0.07"}}, "notes": ["Whatever has over nine atoms other than H is in a wider cell than the rest. Each energy is taken against its own cell's clean slab."], "doubts": ["Some of these results are doubtful; see the notes after them."], "notes_on_the_results": {"doubts": ["Rh(EtCp)(chd)* has a ring that lies on the slab, and holds its Rh by only one carbon, so it's well on the way to splitting.", "Rh(cyclo[C(CHCH3)CHCHCHCH])(chd)* has a ring that lies on the slab, and holds its Rh by only one carbon, so it's well on the way to splitting."]}, "run_times": ["a search for a fragment's poses with the learned potential PET-MAD (151 atoms): 11,841 s on 16 vCPUs (AMD EPYC 9755).", "a search for a step's saddles with the learned potential PET-MAD (152 atoms): 5,499 s on 16 vCPUs (Intel Xeon 6975P-C).", "rev-vdW-DF2 search for a saddle and its ends in our DFT code, with the learned potential PET-MAD choosing the steps, 2 runs (152 atoms): 3,585 to 8,725 s each on 16 vCPUs (Intel Xeon 6975P-C, Intel Xeon Platinum 8488C).", "rev-vdW-DF2 relaxation of a slab in our DFT code (120 atoms): 124 s on 16 vCPUs (AMD EPYC).", "rev-vdW-DF2 single point on a slab in our DFT code, with a search for lower electronic states, 3 runs (120 to 152 atoms): 92 to 1,236 s each on 16 vCPUs (AMD EPYC, AMD EPYC 9755).", "r²SCAN+rVV10 single point on a slab in our DFT code, with a search for lower electronic states, 2 runs (120 to 152 atoms): 231 to 665 s each on 16 vCPUs (AMD EPYC, AMD EPYC 9755).", "optB88-vdW single point on a slab in our DFT code, with a search for lower electronic states, 2 runs (120 to 152 atoms): 150 to 234 s each on 16 vCPUs (AMD EPYC, AMD EPYC 9755).", "RPBE single point on a slab in our DFT code, with a search for lower electronic states, 2 runs (120 to 152 atoms): 76 to 167 s each on 16 vCPUs (AMD EPYC, AMD EPYC 9755).", "searches for saddles and their ends with a learned potential, and not DFT (152 atoms): 31 s on one shared H100.", "rev-vdW-DF2 force constants of an adsorbate by finite differences in our DFT code, 6 runs (152 atoms): 3,354 to 4,365 s each on 16 vCPUs (AMD EPYC 9755)."]}